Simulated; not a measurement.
{"formula": "YNiIn2", "space_group": "Cmcm", "property": "plasma frequency and Fermi velocity", "method": {"name": "r²SCAN", "program": "The DFT code and BoltzTraP2 26.3.1", "known_error": "In our tests on 28 metals, its plasma frequencies missed the measured ones by 13% in the median and were mostly too high, most of all in the magnets Fe and FeSn, at 1.7 and 2.6 times the measured."}, "notes": ["BoltzTraP2 interpolated the bands from 228 irreducible k-points. The sums over the Fermi surface are at 300 K, without spin–orbit coupling. The plasma frequency is Drude's, unscreened. All electrons are taken to have one mean free path λ, which isn't calculated. Correlations that make electrons heavier are left out."], "structure": {"cell": {"a": 4.311, "b": 10.466, "c": 7.301}, "sites": [["Y", "4c", 0, 0.0674, 0.25], ["Ni", "4c", 0, 0.7875, 0.25], ["In", "8f", 0, 0.3553, 0.0496]], "relaxed_in": "r²SCAN", "starting_structure": "a measured one from the Crystallography Open Database"}, "values": {"plasma_frequency_eV": 3.63, "rms_fermi_velocity_1e5_m_per_s": 5.07, "resistivity_times_mean_free_path_1e-16_ohm_m2": 20.2, "lowest_plasma_frequency_eV": 2.88, "highest_plasma_frequency_eV": 4.35, "resistivity_times_mean_free_path_along_best_axis_1e-16_ohm_m2": 14.2, "resistivity_times_mean_free_path_along_worst_axis_1e-16_ohm_m2": 30.2}, "ground_state": {"method": "r²SCAN", "program": "dft", "energy_above_hull_meV_per_atom": 0, "magnetic_order": "none"}, "notes_on_the_results": {"notes": ["The plasma frequency is 4.35 eV along a, 3.50 along b and 2.88 along c, with a root mean square of 3.63.", "The resistivity times λ is 14.2 × 10⁻¹⁶ Ω m² along a, 22.2 along b and 30.2 along c, with a harmonic mean of 20.2."]}, "run_times": {"this_property": ["r²SCAN single point with band energies (8 atoms, 300 k-points, bands at 102 k-points): 14 s on 4 vCPUs (AMD EPYC).", "r²SCAN single point with band energies, 2 runs (8 atoms, 300 k-points): 11 s (bands at 320 k-points) and 13 s (bands at 228 k-points) on 16 vCPUs.", "BoltzTraP2, band interpolation and Boltzmann transport, 2 runs (8 atoms, 5 bands): 5 s (102 irreducible k-points) and 5 s (228 irreducible k-points) on 4 vCPUs (AMD EPYC).", "Together these used 8.0 vCPU-minutes."]}}